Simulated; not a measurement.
{"formula": "Tl2PbUSe4", "space_group": "P2/m", "property": "electric field gradients and quadrupole couplings", "method": {"name": "r²SCAN+rVV10", "program": "dft", "known_error": "In our tests on 74 crystals, none a known magnet or with a U, 83 quadrupole couplings lay typically 10% from the measured ones, but small ones can be far off, and in four salts with nearly degenerate d orbitals Fe's Mössbauer splittings were mostly 1.6 to 3 times too large."}, "notes": ["The gradients are for atoms at rest. Vzz is the tensor's principal value of largest size. A site's number counts its element's sites in the structure's order.", "Spin–orbit coupling is left out, which can move the gradients at and beside Tl, Pb and U. In our tests it moved some heavy elements' by next to nothing, and Bi's in Bi₂Se₃ by over half.", "We haven't compared a gradient at Tl1, Tl2 and Pb with measurement, so the known error doesn't cover it.", "The gradients are those of the magnetic state, whose order, uneven filling of the orbitals or slight distortion can give a site a gradient or an asymmetry that the structure's symmetry forbids. Where it makes a site's atoms differ, the largest is given.", "The remaining notes are on the crystal's structure and ground state.", "A partly filled 5f shell has several states in r²SCAN, and a calculation can end in one that is up to 0.1 eV per atom above the lowest, with another gap and another ranking of the magnetic orders.", "The ground state's moments on uranium are the spins alone, without the orbital moments that spin–orbit coupling brings. The real moments on uranium, and their order, may be quite different, or they may vanish.", "r²SCAN puts the filled 5f levels of uranium too high and the empty ones too low, so the real gap may be much wider than r²SCAN's. The ground state leaves out spin–orbit coupling, which may narrow or close its gap.", "r²SCAN+rVV10 can choose the wrong magnetic order, or give one to a crystal that really has none."], "caution": "The crystal's structure or ground state is in some doubt; see the notes after the results.", "values": {"sites": {"Tl1": {"Vzz_1e21_V_per_m2": -4.23, "asymmetry": 0.07}, "Tl2": {"Vzz_1e21_V_per_m2": -5.6, "asymmetry": 0.36}, "Pb": {"Vzz_1e21_V_per_m2": 2.55, "asymmetry": 0.08, "Vzz_axis": "towards a neighbouring Se"}, "U": {"Vzz_1e21_V_per_m2": null}, "Se1": {"Vzz_1e21_V_per_m2": -5.94, "asymmetry": 0.36}, "Se2": {"Vzz_1e21_V_per_m2": 5.71, "asymmetry": 0.65}}}, "structure": {"cell": {"a": 7.447, "b": 4.288, "c": 7.924, "beta": 107.75}, "sites": [["Tl", "1a", 0, 0, 0], ["Tl", "1e", 0.5, 0.5, 0], ["Pb", "1f", 0, 0.5, 0.5], ["U", "1g", 0.5, 0, 0.5], ["Se", "2m", 0.2628, 0, 0.714], ["Se", "2n", 0.28, 0.5, 0.29]], "relaxed_in": "r²SCAN+rVV10", "starting_structure": "a calculated one from the Alexandria database"}, "ground_state": {"method": "r²SCAN+rVV10", "program": "dft", "energy_above_hull_meV_per_atom": 0, "magnetic_order": "ferromagnetic", "kind_of_order_is_decided_in_this_method": false}, "notes_on_the_results": {"notes": ["In 10²¹ V/m², Vzz comes out as +6.53 (asymmetry 0.53) at U. That isn't given as a value, since the f shell may be partly filled, and this calculation can't be relied on for which of its orbitals are filled.", "By Löwdin's projections, Pb's p orbital along the axis of Vzz holds 0.53 electrons, and the two across it 0.54 each on average. These counts move charge from anions to cations, so they compare only between sites with like neighbours, and to about 0.03 electron. In our tests an imbalance of under 0.2 electron followed the gradient poorly.", "The remaining notes are on the crystal's structure and ground state.", "The magnetic order is undecided, since the states that were compared may fill their orbitals differently."]}, "run_times": {"this_property": ["r²SCAN+rVV10 single point with electric field gradients (8 atoms, 168 k-points, spin-polarised): 49 s on 16 vCPUs (Intel Xeon).", "r²SCAN+rVV10 single point (8 atoms, 168 k-points, spin-polarised): 50 s on 16 vCPUs (Intel Xeon).", "Together these used 26 vCPU-minutes."]}}